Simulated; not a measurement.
{"formula": "V(BF4)F", "space_group": "C2/c", "property": "altermagnetism and spin splitting", "method": {"name": "r²SCAN+U (U = 1 eV on V)", "program": "dft", "known_error": "Its classing of a given order agreed with a second analysis for all 137 antiferromagnets in our tests, and r²SCAN overstated the largest splitting by 40% in the one metal that we set against photoemission (Yang et al., arXiv:2405.12575)."}, "notes": ["These values belong to the calculated collinear order, which may well not be the real one, and another order would have others.", "In the calculated order, spins are opposed in all of the V–V pairs at 3.71 Å and in none at 5.30 Å. The real crystal's pattern can be another.", "A mean splitting is over a k-mesh with points where symmetry allows no splitting, which in our tests made it typically 5% too low, and can hide most of a small one.", "The remaining notes are on the crystal's structure and ground state.", "In our tests on five chlorides and bromides, the gap in r²SCAN with a U was up to 1.5 eV too narrow. We have tested no fluoride, whose gap may be several eV too narrow.", "r²SCAN+U can choose the wrong magnetic order, or give one to a crystal that really has none."], "caution": "Some of these results are doubtful; see the notes after them.", "values": {"is_altermagnet": true, "largest_spin_moment_within_a_sphere_μB": 2.22, "wave_type": "d", "mean_splitting_in_the_top_1_eV_of_filled_states_eV": 0.012, "mean_splitting_in_the_bottom_1_eV_of_empty_states_eV": 0.08, "largest_splitting_in_those_filled_states_eV": 0.084, "is_clearly_below_other_sorts_of_order": false, "best_other_order_less_best_altermagnet_meV_per_magnetic_atom": -0.1}, "structure": {"cell": {"a": 7.015, "b": 7.951, "c": 7.423, "beta": 117.48}, "sites": [["V", "4a", 0, 0, 0], ["B", "4e", 0, 0.3422, 0.25], ["F", "4e", 0, 0.9057, 0.25], ["F", "8f", 0.0793, 0.2409, 0.1451], ["F", "8f", 0.1653, 0.4437, 0.3891]], "relaxed_in": "r²SCAN+U (U = 1 eV on V)", "starting_structure": "a calculated one from the Alexandria database"}, "ground_state": {"method": "r²SCAN+U", "program": "dft", "energy_above_hull_meV_per_atom": 26, "magnetic_order": "antiferromagnetic"}, "notes_on_the_results": {"notes": ["It is an altermagnet, of d-wave type. No translation or inversion takes one spin's atoms to the other's, but a twofold rotation does. So the two spins' bands are split, with a sign that changes across two surfaces through Γ. Of the orders that were searched, the best that isn't an altermagnet lies within 0.5 meV per V of it, which is too close to rank. That compares the best order of each sort on the structure and k-points of the search's rougher runs, and so leaves out what each gains by relaxing. An order that alternates from cell to cell is no altermagnet. For each of the 5 distinct ways to double the cell, the one that is most like this order was also run, with no atom moved from this order's own relaxed structure. The lowest of those, which alternates across the (110) planes, lies within 0.5 meV per V of it, which is too close to rank. The energy that is given for the best other order counts the lowest of the doubled cells too.", "The splittings leave out spin–orbit coupling, and are between each band and the same band of the other spin at its k-point. The largest splitting found in the top 1 eV of the filled states is 0.084 eV, between −0.54 and −0.46 eV from the valence top, at the zone-boundary point k = (0.5, 0.5, 0). Bands are paired in order of energy, which understates a splitting where they cross. Here k is in the reciprocal axes of the conventional cell.", "The remaining notes are on the crystal's structure and ground state.", "In rougher runs, whose k-points may differ, another magnetic order has nearly the lowest one's energy, and a gap in r²SCAN+U that is about 0.4 eV narrower."]}, "run_times": {"this_property": ["r²SCAN+U single point, 6 runs (spin-polarised): from 12 s to 23 s (both of those: 28 atoms, 64 k-points) on 16 vCPUs (AMD EPYC), summing to 1.7 min."]}}